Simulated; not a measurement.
{"formula": "LaSe3", "space_group": "Cmcm", "property": "band gap", "method": {"name": "HSE06, without phonons or spin–orbit coupling", "program": "dft", "known_error": "In our tests HSE06 closed several narrow gaps, of up to 0.3 eV, and an optical one of 0.75 eV. A zero can also be false where the real crystal has a lower symmetry."}, "notes": ["The calculation keeps the crystal's symmetry, so it could miss a gap that needs orbitals or charges to order, or atoms to pair."], "caution": "The crystal's structure or ground state is in some doubt; see the notes after the results.", "values": {"band_gap_eV": 0.0}, "structure": {"cell": {"a": 4.017, "b": 25.146, "c": 4.028}, "sites": [["La", "4c", 0, 0.1688, 0.25], ["Se", "4c", 0, 0.2954, 0.25], ["Se", "4c", 0, 0.5699, 0.25], ["Se", "4c", 0, 0.9302, 0.25]], "relaxed_in": "r²SCAN+rVV10", "starting_structure": "a calculated one from the Alexandria database"}, "ground_state": {"method": "r²SCAN+rVV10", "program": "dft", "energy_above_hull_meV_per_atom": 85, "band_gap_eV": 0.0, "magnetic_order": "none"}, "notes_on_the_results": {"notes": ["The remaining notes are on the crystal's structure and ground state.", "Learned potentials relaxed some other structures of this formula and put them higher, and DFT didn't calculate them, so one may still be lower."]}, "run_times": {"this_property": ["HSE06 single point with band energies (8 atoms, 100 k-points, bands at 8 k-points): 35 s on 16 vCPUs (AMD EPYC)."]}}